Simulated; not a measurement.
{"formula": "TbAsO4", "space_group": "I4_1/amd", "property": "band gap under pressure", "method": {"name": "r²SCAN, from cells of slightly less and more volume with the shape and atoms relaxed, at 0 K", "program": "our DFT code", "known_error": "In our tests of r²SCAN on nine mostly stiff crystals without moments, the gap's dE/d ln V was on average 1.0 eV from the measured one and its dE/dP 7 meV per GPa, though a soft crystal's error per GPa can be many times that; none of those tests used our PAW files with 4f in the core."}, "notes": ["With 4f held in the core, the band edges are those of the other electrons, and the real crystal may have a 4f level between them.", "The remaining notes are on the crystal's structure and ground state.", "Tb is calculated as trivalent, with its 4f electrons held in the core, so their moment and levels are left out. Its PAW file is pslibrary's, regenerated with an added f projector that was set by agreement with VASP.", "Tb's filled 4f level can really lie above the anions' bands, and narrow the gap greatly.", "The gap in r²SCAN is usually too narrow, unless a real 4f level lies inside it."], "caution": "The crystal's structure or ground state is in some doubt; see the notes after the results.", "structure": {"origin_choice": 2, "cell": {"a": 7.093, "c": 6.308}, "sites": [["Tb", "4a", 0, 0.75, 0.125], ["As", "4b", 0, 0.25, 0.375], ["O", "16h", 0, 0.069, 0.2015]], "relaxed_in": "r²SCAN", "starting_structure": "a measured one from the Crystallography Open Database"}, "values": {"gap_slope_with_pressure_meV_per_GPa": 41.5, "gap_slope_with_log_volume_eV": -5.85, "least_direct_gap_slope_with_log_volume_eV": -5.85, "hydrostatic_bulk_modulus_GPa": 141}, "ground_state": {"method": "r²SCAN", "program": "our DFT code", "energy_above_hull_meV_per_atom": 0, "band_gap_eV": 4.84, "magnetic_order_without_4f_moments": "none"}, "notes_on_the_results": {"notes": ["With 2% less and more volume (steps of 0.02 in ln V), and the shape and atoms relaxed, the pressure changes by +2.98 and −2.65 GPa, which is a bulk modulus of 141 GPa. Each 1% of volume changes a by 0.41% and c by 0.18%.", "The r²SCAN gap changes by +119 meV when squeezed and by −115 meV when stretched, so dE/d ln V is −5.85 eV and dE/dP is 41.5 meV per GPa.", "The gap stays direct, so the least direct gap has nearly the same slope.", "The remaining notes are on the crystal's structure and ground state.", "Learned potentials relaxed some other structures of this formula and put them higher, and DFT didn't calculate them, so one may still be lower."]}, "run_times": {"this_property": ["Our DFT code, r²SCAN relaxation in a fixed cell, 5 runs (12 atoms, 256 k-points): from 7 s (1 step) to 14 s (3 steps) on 16 vCPUs, summing to 57 s.", "Our DFT code, r²SCAN single point with band energies, 3 runs (12 atoms, 4×4×4 k-mesh, bands at 38 k-points): 9 to 11 s each on 4 vCPUs (AMD EPYC), summing to 31 s.", "Together these used 17 vCPU-minutes."]}}